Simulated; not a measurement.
{"formula": "AuSn", "space_group": "P6_3/mmc", "property": "dilute substitutional solute", "of": {"solute": "Zn"}, "method": {"name": "r²SCAN supercell, relaxed in a fixed cell and corrected for its strain", "program": "dft", "known_error": "In pure non-magnetic metals, plain r²SCAN missed 22 measured heats of solution by 0.13 eV on average and up to 0.5, 32 changes of volume by 0.6 Å³ and up to 3.8, with transition metals' the worst, and 18 bindings with a vacancy by 0.07 eV and up to 0.2, and all three heats at saturation were 0.3 to 0.7 eV too high; no compound was checked."}, "notes": ["One atom of Zn took the place of one of Sn or Au in a supercell of 48 atoms that repeats every 10.4 Å, and the atoms were relaxed in the fixed cell. Each of two unlike sites was calculated.", "No site between the atoms was calculated. Each relaxation kept its starting symmetry, so a lower form with less would have been missed. Zero-point motion and the entropy of vibrations are left out.", "The values leave out spin–orbit coupling."], "values": {"replaces": "Sn", "heat_of_solution_from_its_element_eV": -0.24, "chemical_potential_of_the_replaced_atom_for_that_heat_from_its_element_eV": -0.26, "heat_of_solution_at_saturation_eV": 0.21, "change_of_volume_Å3_per_solute_atom": -10.4}, "structure": {"cell": {"a": 4.355, "c": 5.602}, "sites": [["Au", "2a", 0, 0, 0], ["Sn", "2c", "1/3", "2/3", 0.25]], "relaxed_in": "r²SCAN", "starting_structure": "a measured one from the Crystallography Open Database"}, "ground_state": {"method": "r²SCAN", "program": "dft", "energy_above_hull_meV_per_atom": 0, "magnetic_order": "none"}, "notes_on_the_results": {"notes": ["Its heat of solution on Sn is −0.24 eV, counted from hcp Zn (space group P6_3/mmc), so dissolving it gives off heat. That is for the growth of the host that favours the solute most, with a chemical potential, counted from the element at 0 K, of −0.26 eV for Sn, in equilibrium with elemental Au. It would be 0.14 eV on Au, in the growth that favours each. At saturation the heat on Sn is 0.21 eV, with chemical potentials, counted from the elements at 0 K, of −0.24 eV for Zn and −0.05 eV for Sn, in equilibrium with solid AuZn from the Materials Project. The higher that is, the less dissolves.", "Relaxing moves the nearest atoms: 6 Au by 0.13 Å inwards on average. By the cell's stress and the host's bulk modulus, each atom of Zn would shrink the crystal by 10.4 Å³, or 45% of a mean atom's volume. For the fixed cell's strain, 0.02 eV has been taken off its energy there. No moment was put on the solute."]}, "run_times": {"this_property": ["Choice of a supercell: 3 s on 16 vCPUs (Intel Xeon).", "r²SCAN single point, 3 runs (4 atoms, 1,536 k-points): 12 to 15 s each on 4 vCPUs (AMD EPYC), summing to 41 s.", "r²SCAN single point, 2 runs (48 atoms, 128 k-points): 72 to 97 s each on 16 vCPUs.", "r²SCAN relaxation in a fixed cell, 4 runs (48 atoms, 3×3×3 k-mesh): from 26 s to 74 s (both of those: 4 steps) on 16 vCPUs (AMD EPYC), summing to 3.0 min.", "Together these used 97 vCPU-minutes.", "Its runs, timed or not, include those on the perfect crystal, but not any shared ones behind its elements' energies and its competing phases."]}}